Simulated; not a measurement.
{"formula": "WMoS4", "space_group": "P-3m1", "property": "point defect", "of": {"defect": "Fe on W's site"}, "method": {"name": "r²SCAN+rVV10 supercell at one k-point, searched from several starting structures in PBEsol, corrected for its size, and set against HSE06's band edges", "program": "VASP 6.6.1, with our DFT code for the band edges and the permittivity, and pydefect 0.10.1 for the correction", "known_error": "Twenty-nine levels of Ti to Cu, nearly all in tetrahedral semiconductors, were 0.2 eV from measured ones on average, but both in gaps of over 3.5 eV were 0.8 too high; formation energies were 0.5 eV off for Schottky and Frenkel pairs, nearly all in halides, and a like calculation of neutral oxygen vacancies was 0.8 eV off."}, "notes": ["Charges from +2 to −4 were calculated, in a supercell of 108 atoms whose images lie 9.5 Å apart. There, at one mean-value k-point, away from Γ, VASP relaxed 33 defect structures with PBEsol, and then, with r²SCAN+rVV10, the best at each charge that the defect held. A relaxation stops, often at its first step in the second functional, once it is predicted to gain under 4 meV more in the first or 8 meV in the second, and that gain is counted. One that runs out of steps may have up to 50 meV left. The size correction (after Kumagai and Oba) uses a static permittivity of 5.6 to 14.0 by axis."], "caution": "Some of these results are doubtful; see the notes after them.", "structure": {"cell": {"a": 3.172, "c": 24.925}, "sites": [["W", "2d", "1/3", "2/3", 0.1253], ["Mo", "2d", "1/3", "2/3", 0.6247], ["S", "2d", "1/3", "2/3", 0.3128], ["S", "2d", "1/3", "2/3", 0.4377], ["S", "2d", "1/3", "2/3", 0.8121], ["S", "2d", "1/3", "2/3", 0.9374]], "relaxed_in": "r²SCAN+rVV10", "starting_structure": "a calculated one from the Alexandria database"}, "values": {"host_band_gap_eV": 1.35, "stable_charges": [1, 0, -1], "further_charges_may_be_stable": true, "transition_levels": [{"charges": "+1/0", "above_valence_band_eV": 0.32, "below_conduction_band_eV": 1.02}, {"charges": "0/-1", "above_valence_band_eV": 0.56, "below_conduction_band_eV": 0.78}], "formation_energy_with_fermi_level_at_valence_band_top_eV": {"+1": 2.0, "0": 2.32, "-1": 2.88, "-2": 4.39}, "formation_energy_with_fermi_level_in_mid_gap_eV": 2.21, "growth_for_these_energies": {"favours_the_defect": "most", "chemical_potentials_from_elements_at_0_K_eV": {"Fe": -1.71, "W": -2.75}, "in_equilibrium_with": ["solid MoS₂ from the Materials Project", "solid FeS₂ from the Materials Project"]}, "unpaired_electrons": {"+1": 1, "0": 2, "-1": 3}, "capture_of_a_carrier": {"charge_before": 0, "captures": "electron", "zero_phonon_line_eV": 0.78, "relaxation_energy_eV": 0.32, "mean_phonon_energy_meV": 37, "huang_rhys_factor": 8.6, "classical_barrier_to_nonradiative_capture_eV": 0.16, "emission_peak_if_radiative_eV": 0.46, "emission_width_at_300_K_eV": 0.33}}, "ground_state": {"method": "r²SCAN+rVV10", "program": "our DFT code", "energy_above_hull_meV_per_atom": 0, "magnetic_order": "none"}, "notes_on_the_results": {"notes": ["Aligned by the mean electrostatic potential, HSE06's valence-band top lies 0.25 eV below r²SCAN+rVV10's, and its conduction-band bottom 0.09 eV above r²SCAN+rVV10's, whose gap is 1.01 eV with the supercell's settings. These values leave out spin–orbit coupling, which narrows the ground state's gap by 0.02 eV. Unless it is said below, a deep level stays put while those edges move, so its depth changes by that edge's shift.", "At a charge of −1, with three unpaired electrons and 70% of the atoms' spin on one Fe, it has 6 S at 2.26 to 2.52 Å, where W had 6 S at 2.41 Å. At a charge of 0, with two unpaired electrons and 64% of the atoms' spin on one Fe, it has 6 S at 2.29 Å, where W had 6 S at 2.41 Å. At a charge of +1, with one unpaired electron and 53% of the atoms' spin on one Fe, it has 6 S at 2.27 to 2.31 Å, where W had 6 S at 2.41 Å.", "At a charge of 0 the defect can capture an electron from the conduction-band bottom, which frees 0.78 eV. The atoms then move, by 2.9 amu^½ Å in mass-weighted distance, and give 0.32 eV to phonons, so the emission peaks at 0.46 eV. By the forces that set off that motion, the phonons' mean energy is 37 meV, and so the Huang–Rhys factor is 8.6. That makes the band 0.26 eV wide at half its height in the cold, and 0.33 eV at 300 K. The two states' parabolas cross 0.16 eV up, which is the classical barrier to capture without light. Any error in HSE06's gap passes into these energies. Stiff modes rule the phonons' mean energy, so the Huang–Rhys factor is a lower bound. This isn't the light of a transition within Fe's own d or f shells, which wasn't calculated. In our tests in GaN, this method's emission peaks were 0.15 to 0.9 eV too low.", "Where Fe has a partly filled d or f shell, its levels are less sure, since r²SCAN misplaces such a shell. Not every starting structure settled in the search for a distortion that traps a hole at a charge of −2, so a lower state at a charge of −1 may have been missed.", "These further numbers aren't settled. A state at a charge of +2 isn't counted, since a carrier is too loosely held for this method to be trusted on its energy. If it is counted, then by r²SCAN+rVV10's own states, at +2, +1, 0, −1 and −2, (+2/+1) lies 0.01 eV above the valence-band top. A carrier in a wide orbital is counted from its band edge there, and moves with it from r²SCAN to HSE06. The energy of so spread a hole depends on the cell. At its one k-point, the perfect crystal's highest filled level lies 0.28 eV below the valence-band top.", "At a charge of −2, where it isn't stable, the last carriers may be the band's own, which only so small a cell holds near the defect. The charge 0 is stable by only 0.12 eV, which is within this method's error, so it may not be stable at all. Only the nearest neighbours are listed, so longer bonds may be left out.", "The remaining notes are on the crystal's structure and ground state.", "The crystal's relaxation moved far from the starting structure.", "At its size, the gap in r²SCAN+rVV10 is typically 20 to 40% too narrow, by our tests, and can be under half the real one."]}, "run_times": {"this_property": ["Our DFT code, r²SCAN single point, 2 runs (12 atoms): 4 s (49 k-points) and 21 s (225 k-points) on 4 vCPUs.", "Our DFT code, r²SCAN single point with band energies (12 atoms, 144 k-points, bands at 122 k-points): 8 s on 16 vCPUs (AMD EPYC).", "Our DFT code, r²SCAN single point with band energies, 3 runs (12 atoms, 144 k-points): from 6 s (bands at 21 k-points) to 20 s (bands at 17 k-points) on 4 vCPUs, summing to 34 s.", "Our DFT code, HSE06 single point with band energies (12 atoms, 144 k-points, bands at 1 k-point): 1.9 min on 16 vCPUs (AMD EPYC).", "Our DFT code, HSE06 single point (12 atoms, 144 k-points): 61 s on 16 vCPUs (AMD EPYC).", "Our DFT code, r²SCAN DFPT Γ-point phonons, permittivity and Born charges with their ground state (12 atoms, 144 k-points, further k-points of its own for the field's response): 44 s on 16 vCPUs (AMD EPYC).", "pydefect, finite-size charge corrections, 35 runs: 2 to 4 s each on 4 vCPUs, summing to 95 s.", "Its runs, timed or not, include those on the perfect crystal, and any on an element, but not those behind its hull of competing phases."]}}